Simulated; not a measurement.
{"title": "an adsorbed RhCl₂ taking Cl from the terrace, and leaving as RhCl₃, on Rh(111) with 6 Cl on the cell's terrace", "sort": "a metal adatom's uptake of a ligand, and its desorption", "process": "chemical etching, by neutral molecules or atoms in a vacuum, with no ions, light or solvent", "equation": "*RhCl₂ + *Cl → RhCl₃(g)", "notation": "A star marks an atom or group that is bound to the metal, and (g) one molecule in the gas. The adatom is written with every ligand that touches it, whether or not that also touches the terrace.", "surface": "Rh(111), with one Rh adatom as *RhCl₂, and 6 further Cl on the terrace in each cell (6.0 per nm²). A learned potential relaxed 240 arrangements, and DFT 3 of the lowest that have just those ligands on the adatom, a further Cl near it and a whole terrace. The lowest that kept those ligands and the terrace in DFT is used, and another form may be lower.", "series": [{"series": "A metal's adatom takes a ligand from the terrace and desorbs (the element that it takes: Cl; the atoms of that element that it already has: 2; its other ligands, which are O atoms: 0; the atoms of that element on the cell's terrace: 6)", "what_changes": "the metal and its face", "here": "Rh on Rh(111)"}, {"series": "A metal's adatom takes a ligand from the terrace and desorbs (the metal and its face: Rh on Rh(111); the element that it takes: Cl; its other ligands, which are O atoms: 0; the atoms of that element on the cell's terrace: 6)", "what_changes": "the atoms of that element that it already has", "here": 2}, {"series": "A metal's adatom takes a ligand from the terrace and desorbs (the metal and its face: Rh on Rh(111); the element that it takes: Cl; the atoms of that element that it already has: 2; its other ligands, which are O atoms: 0)", "what_changes": "the atoms of that element on the cell's terrace", "here": 6}], "method": {"slab": "The slab was cut from the bulk crystal, with 4 atomic layers. The lowest 2 are held at the bulk's places. For this record DFT relaxed all but the 32 held atoms of the slab's 73 (Rh₆₅Cl₈), in a periodic cell of 10.71 by 10.71 Å at 120° (0.99 nm²) that is 22.5 Å high.", "dft": "Plane-wave PAW DFT, with a cutoff of 510 eV (around which the plane waves fade out), a 3×3 mesh of k-points centred on Γ, Gaussian smearing of 0.2 eV and a dipole correction. Each gas is one molecule in a box, at the same cutoff. Structures were converged on r²SCAN+rVV10's own forces, to 0.03 eV/Å unless a doubt says otherwise, by our optimiser, in which a learned potential only chooses the next point. Each energy is then a single point with a search for lower electronic states, magnetic ones included. That search keeps the metal's magnetic order.", "search": "Paths were searched with the potential PET-MAD (PET-MAD-S 1.6, learned from r²SCAN without spin), with D3(BJ) added. From 8 choices of reacting atoms it relaxed 399 poses with the bonds half made, tried to climb from 59 of them to saddles, and drove the bonds from 40 other starts, and found 31 paths, repeats included. The choices were of these sorts: with Cl pulled along the terrace; with Cl pulled off the terrace. One of the lowest paths was then tried in DFT. Each saddle has a negative curvature in DFT, and was followed down on both sides. A lower path, or another reaction altogether, may exist. Beside those counts, a second search from 74 new starts, with another learned potential, offered DFT no further path. Lastly, a learned potential tried 15 hops, turns and uptakes, in search of a lower route, with any minima that the terrace's symmetry or an exchange of like atoms relates taken as one. That gave none that DFT confirmed as clearly lower.", "zero_point_terms": "They are harmonic, from the vibrations of 8 atoms at and around the reacting bonds, with all the others held.", "warnings": "The optimiser's points go through the program's interface for dynamics, which can warn of a trajectory's energy whenever the search jumps to an unrelated structure. A real change of electronic state at a given structure shows against its single point, and is then listed as a doubt."}, "known_errors": ["This sort of step hasn't been checked against measurements. In a related check of 14 measured bonds of H, O, Cl and I atoms to metals, r²SCAN+rVV10 overbound by a mean 12% (28% in the four with a halogen), where RPBE erred by 5%.", "In 25 such steps whose site and path were searched again, from other seeds and harder, the barrier moved by a mean 0.09 eV (16%). It fell by 0.1 to 0.2 eV in four, and rose by 0.1 to 0.5 eV in six. ", "Energies are electronic ones, extrapolated to no smearing, with no zero-point, thermal or entropy terms and no spin–orbit coupling. They hold for this slab and coverage, and the slab's size wasn't varied for this case.", "The adatom stands for one that a step edge, an ion or earlier etching has supplied, and the cost of making it isn't included. Real metals often etch through a thicker reacted layer, or as dimers and trimers, which weren't calculated."], "doubts": ["The leaving molecule has an open shell, for which semilocal DFT without spin–orbit coupling is less sure. That bears only on the energies to the gas.", "Some of these results are doubtful; see the notes after them."], "reacting_bonds": {"mechanism_searched": "The adatom binds one more Cl, which may also stay bound to the terrace. The path ends at the adsorbed RhCl₃, if that has a minimum, and the desorption is then given only as an energy.", "bonds_to_form": ["Rh65–Cl70"], "bonds_free_to_break_or_stay": ["Rh63–Cl70", "Rh59–Cl70"]}, "outcome": "One saddle was found on the path. The step's largest rise is from the path's end to the products apart. At the path's end the new ligand is on 1 terrace atom.", "values": [{"quantity": "barrier", "definition": "The energy of the saddle less that of the surface before the step.", "eV": {"r²SCAN+rVV10": 0.24, "rev-vdW-DF2": 0.2, "RPBE": 0.23}, "agreement": "The slab's 2 methods with dispersion span 0.04 eV, or 17% of r²SCAN+rVV10's value.", "zero_point_term_to_add_eV": {"r²SCAN+rVV10": 0.0}}, {"quantity": "reverse barrier", "definition": "The energy of the saddle less that of the path's end.", "eV": {"r²SCAN+rVV10": 0.29, "rev-vdW-DF2": 0.27, "RPBE": 0.25}, "agreement": "The slab's 2 methods with dispersion span 0.02 eV, or 7% of r²SCAN+rVV10's value.", "zero_point_term_to_add_eV": {"r²SCAN+rVV10": 0.0}}, {"quantity": "largest rise", "definition": "Each method's own largest rise from one state to a later one, between the reactants and the products, among the states that it calculated. In r²SCAN+rVV10 it's from the path's end to the products apart.", "eV": {"r²SCAN+rVV10": 3.83, "rev-vdW-DF2": 3.61, "RPBE": 1.35}, "agreement": "The slab's 2 methods with dispersion span 0.22 eV, or 6% of r²SCAN+rVV10's value.", "zero_point_term_to_add_eV": {"r²SCAN+rVV10": -0.03}}, {"quantity": "reaction energy", "definition": "The energy of the products apart less that of the surface before the step. It's negative where the step releases energy. The surface after is the lowest of 3 relaxed forms.", "eV": {"r²SCAN+rVV10": 3.78, "rev-vdW-DF2": 3.55, "RPBE": 1.33}, "agreement": "The slab's 2 methods with dispersion agree on the sign, and span 0.23 eV, or 6% of r²SCAN+rVV10's value. RPBE, without dispersion, has the same sign as r²SCAN+rVV10.", "zero_point_term_to_add_eV": {"r²SCAN+rVV10": -0.03}}, {"quantity": "reaction energy before anything leaves", "definition": "The energy of the path's end less that of the surface before the step. The path's end may not be the adsorbed product's lowest form.", "eV": {"r²SCAN+rVV10": -0.05, "rev-vdW-DF2": -0.07, "RPBE": -0.01}, "agreement": "The slab's 2 methods with dispersion agree on the sign, and span 0.02 eV.", "zero_point_term_to_add_eV": {"r²SCAN+rVV10": 0.0}}, {"quantity": "desorption energy of what leaves", "definition": "The energy of the products apart less that of the path's end. It includes the surface's relaxation afterwards, and no barrier to it was searched for. The path's end may not be the adsorbed product's lowest form.", "eV": {"r²SCAN+rVV10": 3.83, "rev-vdW-DF2": 3.61, "RPBE": 1.35}, "agreement": "The slab's 2 methods with dispersion agree on the sign, and span 0.22 eV, or 6% of r²SCAN+rVV10's value. RPBE, without dispersion, has the same sign as r²SCAN+rVV10.", "zero_point_term_to_add_eV": {"r²SCAN+rVV10": -0.03}}, {"quantity": "reaction energy to the lowest adsorbed product found", "definition": "The energy of the lowest adsorbed product of a separate search, to which no path was calculated, less that of the surface before the step. In it the adatom is on 2 terrace atoms, and has Cl at 2.32 Å (on 1 terrace atom), Cl at 2.33 Å (on 1 terrace atom) and Cl at 2.37 Å (on 1 terrace atom).", "eV": {"r²SCAN+rVV10": -0.22, "rev-vdW-DF2": -0.14, "RPBE": -0.14}, "agreement": "The slab's 2 methods with dispersion agree on the sign, and span 0.08 eV, or 36% of r²SCAN+rVV10's value. RPBE, without dispersion, has the same sign as r²SCAN+rVV10."}, {"quantity": "desorption energy from the lowest adsorbed product found", "definition": "The energy of the products apart less that of this adsorbed product. No barrier to it was searched for.", "eV": {"r²SCAN+rVV10": 4.0, "rev-vdW-DF2": 3.68, "RPBE": 1.47}, "agreement": "The slab's 2 methods with dispersion agree on the sign, and span 0.32 eV, or 8% of r²SCAN+rVV10's value. RPBE, without dispersion, has the same sign as r²SCAN+rVV10."}], "rate_constants": {"about": "log₁₀ of rates in s⁻¹ over one saddle at one site, by harmonic transition-state theory. Each takes its method's energies, and r²SCAN+rVV10's quantum vibrations of the atoms that the zero-point terms cover, with those under 50 cm⁻¹ raised to that. The spread is that of the methods with dispersion. It isn't the whole error, since tunnelling, other paths, anharmonic motion and the other atoms' entropy are left out. None is given where a barrier is too low for the theory, or from a molecule that the method binds by under 3kT. They haven't been checked against measurements, and aren't rates of growth or etching.", "tables": [{"of": "From the surface before the step over the saddle. The products lie above this saddle, so the whole step can be far slower.", "rates": [{"celsius": 25, "log10_per_second": {"r²SCAN+rVV10": 8.4, "rev-vdW-DF2": 9.0, "RPBE": 8.5}, "spread_in_decades": 0.6}, {"celsius": 250, "log10_per_second": {"r²SCAN+rVV10": 10.1, "rev-vdW-DF2": 10.4, "RPBE": 10.1}, "spread_in_decades": 0.3}, {"celsius": 600, "log10_per_second": {"r²SCAN+rVV10": 11.0, "rev-vdW-DF2": 11.2, "RPBE": 11.0}, "spread_in_decades": 0.2}]}, {"of": "Backwards from the path's end over the saddle.", "rates": [{"celsius": 25, "log10_per_second": {"r²SCAN+rVV10": 7.5, "rev-vdW-DF2": 7.8, "RPBE": 8.2}, "spread_in_decades": 0.3}, {"celsius": 250, "log10_per_second": {"r²SCAN+rVV10": 9.6, "rev-vdW-DF2": 9.8, "RPBE": 10.0}, "spread_in_decades": 0.2}, {"celsius": 600, "log10_per_second": {"r²SCAN+rVV10": 10.7, "rev-vdW-DF2": 10.8, "RPBE": 10.9}, "spread_in_decades": 0.1}]}]}, "notes": ["In the surface after the step the other adsorbed Cl atoms are in the lowest arrangement that was relaxed for this record, so the energies to the gas include their rearranging.", "In rev-vdW-DF2 the atoms' moments differ much from r²SCAN+rVV10's in the surface before the step, the saddle, the path's end and the surface after the step.", "In RPBE the atoms' moments differ much from r²SCAN+rVV10's in the surface before the step, the saddle, the path's end and the surface after the step."], "states": {"about": "All of these are r²SCAN+rVV10's, unless a key names another method. An atom's number is its place in the cell, and a bonded neighbour is any atom within about 1.3 times the sum of the covalent radii, which at a saddle can be a mere contact. Energies count from the surface before the step, with any arriving gas far away. An imaginary wavenumber is from DFT's curvature along a direction that the optimiser's model gave, so its size is a lower limit. Atoms' moments are Hirshfeld's. Where a molecule has no bound empty level, its LUMO is a state of its box. A d band's centre is taken from 10 eV below the Fermi level to 5 eV above. The dipole is the whole cell's, and is positive where its positive end is on top.", "in_order": [{"state": "the surface before the step", "is": "a minimum", "energy_eV": 0.0, "lengths_Å": {"Rh65–Cl70": 4.75, "Rh63–Cl70": 2.37, "Rh59–Cl70": 2.41}, "bonded_neighbours_Å": {"Rh59": "Cl70 2.41, 9 Rh at 2.64 to 2.74", "Rh63": "Cl70 2.37, 9 Rh at 2.64 to 2.72", "Rh65": "Cl66 2.29, Cl67 2.30, Rh56 2.47, Rh52 2.52, Rh53 2.89", "Cl70": "Rh63 2.37, Rh59 2.41"}, "bader_charges_e": {"Rh59": 0.17, "Rh63": 0.15, "Rh65": 0.45, "Cl70": -0.39}, "moments_muB": {"cell": 2.99, "Rh59": -0.13, "Rh63": -0.11, "Rh65": -0.56, "Cl70": -0.01}, "work_function_eV": 5.7, "d_band_centres_from_the_fermi_level_eV": {"Rh59": -2.17, "Rh63": -2.2, "Rh65": -1.66}, "cell's_moment_by_method_muB": {"r²SCAN+rVV10": 3.0, "rev-vdW-DF2": 0.0, "RPBE": 0.0}, "dipole_e_Å": -0.27}, {"state": "the path's start", "is": "a minimum", "energy_eV": 0.0, "lengths_Å": {"Rh65–Cl70": 4.75, "Rh63–Cl70": 2.36, "Rh59–Cl70": 2.41}}, {"state": "the saddle", "is": "a saddle", "energy_eV": 0.24, "lengths_Å": {"Rh65–Cl70": 3.2, "Rh63–Cl70": 2.28, "Rh59–Cl70": 3.58}, "angles_deg": {"Rh63–Cl70–Rh65": 89, "Rh59–Cl70–Rh65": 126}, "imaginary_wavenumber_per_cm": 42, "bonded_neighbours_Å": {"Rh59": "Cl72 2.40, 9 Rh at 2.61 to 2.73", "Rh63": "Cl70 2.28, 9 Rh at 2.65 to 2.70", "Rh65": "Cl66 2.28, Cl67 2.28, Rh52 2.50, Rh56 2.50, Rh51 2.79", "Cl70": "Rh63 2.28"}, "bader_charges_e": {"Rh59": 0.14, "Rh63": 0.18, "Rh65": 0.46, "Cl70": -0.43}, "moments_muB": {"cell": 3.38, "Rh59": -0.11, "Rh63": -0.11, "Rh65": -0.44, "Cl70": -0.01}, "work_function_eV": 5.74, "dipole_e_Å": -0.29, "other_bonds_since_the_reactants": "Rh59–Cl72 formed"}, {"state": "the path's end", "is": "a minimum", "energy_eV": -0.05, "lengths_Å": {"Rh65–Cl70": 2.45, "Rh63–Cl70": 2.36, "Rh59–Cl70": 4.12}, "bonded_neighbours_Å": {"Rh59": "Cl72 2.38, 9 Rh at 2.63 to 2.73", "Rh63": "Cl70 2.36, 9 Rh at 2.65 to 2.72", "Rh65": "Cl67 2.32, Cl66 2.37, Cl70 2.45, Rh56 2.57, Rh52 2.57, Rh51 2.70", "Cl70": "Rh63 2.36, Rh65 2.45"}, "bader_charges_e": {"Rh59": 0.13, "Rh63": 0.14, "Rh65": 0.51, "Cl70": -0.41}, "moments_muB": {"cell": 3.13, "Rh59": -0.08, "Rh63": -0.1, "Rh65": -0.78, "Cl70": -0.08}, "work_function_eV": 5.7, "dipole_e_Å": -0.27, "other_bonds_since_the_reactants": "Rh55–Cl66 and Rh59–Cl72 formed, and Rh51–Cl66, Rh53–Rh65 and Rh55–Cl72 parted"}, {"state": "the surface after the step", "is": "a minimum", "bonded_neighbours_Å": {"Rh59": "Cl68 2.56, 9 Rh at 2.62 to 2.73", "Rh63": "Cl73 2.38, 9 Rh at 2.63 to 2.70"}, "bader_charges_e": {"Rh59": 0.12, "Rh63": 0.12}, "moments_muB": {"cell": 3.89, "Rh59": -0.26, "Rh63": -0.14}, "work_function_eV": 5.29, "cell's_moment_by_method_muB": {"r²SCAN+rVV10": 3.9, "rev-vdW-DF2": 0.0, "RPBE": 0.0}, "dipole_e_Å": -0.05}, {"state": "the leaving gas", "is": "a molecule of RhCl₃", "lengths_Å": {"Rh65–Cl70": 2.18}, "bonded_neighbours_Å": {"Rh65": "Cl70 2.18, Cl66 2.18, Cl67 2.18", "Cl70": "Rh65 2.18"}, "bader_charges_e": {"Rh65": 0.96, "Cl70": -0.28}, "moments_muB": {"molecule": 2.0, "Rh65": 1.26, "Cl66": 0.29, "Cl67": 0.29, "Cl70": 0.17}, "homo_lumo_gap_eV": {"r²SCAN+rVV10": 0.91}}]}, "structures": {"about": "Positions in Å of the reacting groups and the atoms that hold them, with the vacuum along +z. The minima and saddles are r²SCAN+rVV10's. The slab is periodic in its plane, so two bonded atoms may be printed a cell apart.", "the path's start": "Rh51 2.66 1.54 12.55; Rh52 1.34 3.85 12.47; Rh53 2.65 6.19 12.60; Rh55 5.36 1.53 12.52; Rh56 4.06 3.85 12.49; Rh59 -2.65 1.59 12.52; Rh63 -0.01 1.57 12.52; Rh65 2.74 4.06 14.56; Cl66 2.70 1.80 14.89; Cl67 2.50 6.31 14.97; Cl70 -1.29 1.54 14.51", "the saddle": "Rh51 2.69 1.58 12.60; Rh52 1.34 3.86 12.46; Rh53 2.65 6.19 12.55; Rh55 5.36 1.56 12.51; Rh56 4.03 3.88 12.49; Rh59 -2.66 1.56 12.51; Rh63 -0.01 1.56 12.56; Rh65 2.66 3.56 14.56; Cl66 3.52 1.47 14.88; Cl67 2.45 5.81 14.88; Cl70 0.05 1.73 14.83", "the path's end": "Rh51 2.67 1.58 12.46; Rh52 1.35 3.86 12.44; Rh53 2.65 6.16 12.57; Rh55 5.31 1.56 12.55; Rh56 4.01 3.87 12.47; Rh59 -2.68 1.54 12.54; Rh63 0.02 1.56 12.58; Rh65 2.66 3.27 14.57; Cl66 4.34 1.61 14.76; Cl67 2.62 5.57 14.86; Cl70 0.75 1.75 14.82"}, "notes_on_the_results": {"doubts": ["Another form of this site took a further ligand with no barrier as DFT relaxed it, and ended 0.80 eV below the one that is used.", "In r²SCAN+rVV10 this slab is slightly lower with weak magnetic moments, which are probably an artefact of the functional.", "The program warned of the electronic state or energy of the lowest adsorbed product (unconfirmed state).", "The program warned of the electronic state or energy of the saddle (unconfirmed state).", "The program warned of the electronic state or energy of the path's end (unconfirmed state)."]}, "run_times": ["search for an adatom's site with the learned potential PET-MAD and D3(BJ), 2 runs (73 atoms): 533 to 776 s each on 16 vCPUs (AMD EPYC, Intel Xeon).", "r²SCAN+rVV10 relaxation, with the learned potential PET-MAD choosing the steps, 11 runs (69 to 73 atoms): 146 to 3,857 s each on 16 vCPUs (AMD EPYC, AMD EPYC 9755, Intel Xeon).", "r²SCAN+rVV10 single point, with a search for lower electronic states, 13 runs (69 to 73 atoms): 422 to 2,825 s each on 16 vCPUs (AMD EPYC, Intel Xeon).", "r²SCAN+rVV10 relaxations of a molecule in the DFT code, from several shapes and spins (4 atoms): 1,872 s on 8 vCPUs (Intel Xeon).", "starts for a second search with the learned potential PET-MAD and D3(BJ), 2 runs (73 atoms): 249 to 257 s each on 8 vCPUs (AMD EPYC).", "searches for saddles and their ends with a learned potential, and not DFT, 7 runs (73 atoms): 1 to 27 s each on one shared H100.", "single points on a second search's paths with the learned potential PET-MAD and D3(BJ), 2 runs (73 atoms): 92 to 120 s each on 4 vCPUs (Intel Xeon).", "search for the step's paths with the learned potential PET-MAD and D3(BJ), 2 runs (73 atoms): 1,463 to 3,125 s each on 16 vCPUs (AMD EPYC).", "r²SCAN+rVV10 search for saddles and their ends in the DFT code, with the learned potential PET-MAD choosing the steps (73 atoms): 2,840 s on 16 vCPUs (AMD EPYC).", "relaxations with the learned potential PET-MAD and D3(BJ) (69 atoms): 614 s on 8 vCPUs (AMD EPYC).", "r²SCAN+rVV10 relaxation of a molecule in the DFT code, with the learned potential PET-MAD choosing the steps, 2 runs (4 atoms): 109 to 160 s each on 8 vCPUs (AMD EPYC).", "r²SCAN+rVV10 single point of a molecule in the DFT code, with a search for lower electronic states, 2 runs (4 atoms): 49 to 278 s each on 8 vCPUs (AMD EPYC, AMD EPYC 9755).", "rev-vdW-DF2 single point of a molecule in the DFT code, with a search for lower electronic states (4 atoms): 55 s on 8 vCPUs (AMD EPYC 9755).", "RPBE single point of a molecule in the DFT code, with a search for lower electronic states (4 atoms): 23 s on 8 vCPUs (AMD EPYC 9755).", "rev-vdW-DF2 single point, with a search for lower electronic states, 2 runs (73 atoms): 191 to 362 s each on 16 vCPUs (AMD EPYC, Intel Xeon).", "RPBE single point, with a search for lower electronic states, 2 runs (73 atoms): 617 to 685 s each on 16 vCPUs (Intel Xeon).", "rev-vdW-DF2 single points on 3 structures in the DFT code, with a search for lower electronic states (73 atoms): 1,361 s on 16 vCPUs (AMD EPYC 9755).", "RPBE single points on 3 structures in the DFT code, with a search for lower electronic states (73 atoms): 686 s on 16 vCPUs (AMD EPYC).", "r²SCAN+rVV10 force constants by finite differences in the DFT code, 4 runs (69 to 73 atoms): 2,814 to 4,065 s each on 16 vCPUs (AMD EPYC, AMD EPYC 9755, Intel Xeon).", "r²SCAN+rVV10 force constants by finite differences in the DFT code (4 atoms): 317 s on 8 vCPUs (AMD EPYC 9755).", "relaxations with a learned potential, and not DFT (73 atoms): 1 s on one shared H100.", "r²SCAN+rVV10 rough relaxation of a proposed saddle across its mode in the DFT code, with the learned potential PET-MAD choosing the steps (73 atoms): 944 s on 16 vCPUs (AMD EPYC 9755)."]}